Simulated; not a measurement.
{"formula": "Ti2Te2S", "space_group": "P2_1/m", "property": "magnetic ground state among collinear orders", "method": {"name": "r²SCAN", "program": "dft", "known_error": "On metals with no moment on V to Ni or in an f shell in our tests, it told rightly whether a magnet has a net moment or is an antiferromagnet in 4 of 7, gave moments to 7 of 18 that have no magnetic order, and made weak magnets' moments several times too large. Its competing phases and elements may have used any of our builds. Put on one zero, their energies agreed within 0.13 meV per atom in nine of ten, but about one magnetic run in fifty ended in another state."}, "notes": ["The moments are spins alone, and a site's is that within a sphere whose radius is about 0.4 of its atom's shortest bond.", "A label such as Ti1 counts that element's sites, in the structure's order.", "The values with spin–orbit coupling rest on a further run, with no atom moved and the spins started along c. All the others leave it out.", "Without a U, r²SCAN can turn an insulating sulfide or selenide with moments into a metal, as r²SCAN did GaV₄S₈ in our tests, though most such metals had no gap in HSE06 either.", "r²SCAN can give a metal moments that are too large, or that the real one lacks, and can choose the wrong order."], "caution": "Some of these results are doubtful; see the notes after them.", "structure": {"cell": {"a": 6.743, "b": 3.758, "c": 9.799, "beta": 109.01}, "sites": [["Ti", "2e", 0.1403, 0.25, 0.1674], ["Ti", "2e", 0.3177, 0.25, 0.5079], ["Te", "2e", 0.7314, 0.25, 0.9875], ["Te", "2e", 0.9892, 0.25, 0.6588], ["S", "2e", 0.5055, 0.25, 0.3391]], "relaxed_in": "r²SCAN", "starting_structure": "a calculated one from the Open Quantum Materials Database"}, "values": {"magnetic_order": "ferrimagnetic", "kind_of_order_is_decided_in_this_method": false, "net_moment_μB_per_formula_unit": 0.23, "magnetisation_T": 0.023, "site_moments_μB": {"Ti1": -0.43, "Ti2": 0.56}, "spin_polarisation_at_fermi_level_percent": -21, "with_spin_orbit": {"sizes_of_spin_moments_μB": {"Ti": {"from": 0.43, "to": 0.58}}, "net_spin_moment_μB_per_formula_unit": 0.28}, "without_it_on_the_same_k_points": {"sizes_of_spin_moments_μB": {"Ti": {"from": 0.42, "to": 0.58}}, "net_spin_moment_μB_per_formula_unit": 0.28}, "list_of_orders": [{"order": "parallel spins (0.8 μB on Ti)", "energy_meV_per_magnetic_atom": 0}, {"order": "spins opposed in none of the Ti2–Ti2 pairs at 3.18 Å, none of the Ti1–Ti2 pairs at 3.34 Å, none of the Ti1–Ti1 pairs at 3.60 Å, all of the Ti2–Ti2 pairs at 4.62 Å and all of the Ti1–Ti2 pairs at 5.38 Å (0.8 μB on Ti)", "energy_meV_per_magnetic_atom": 8.2}, {"order": "the ground state's order (spins opposed in none of the Ti2–Ti2 pairs at 3.18 Å, all of the Ti1–Ti2 pairs at 3.34 Å, none of the Ti1–Ti1 pairs at 3.60 Å, none of the Ti2–Ti2 pairs at 4.62 Å and all of the Ti1–Ti2 pairs at 5.38 Å)", "energy_meV_per_magnetic_atom": 10.1}, {"order": "spins opposed in all of the Ti2–Ti2 pairs at 3.18 Å, all of the Ti1–Ti2 pairs at 3.34 Å, none of the Ti1–Ti1 pairs at 3.60 Å, all of the Ti2–Ti2 pairs at 4.62 Å and none of the Ti1–Ti2 pairs at 5.38 Å", "energy_meV_per_magnetic_atom": 41}]}, "ground_state": {"method": "r²SCAN", "program": "dft", "energy_above_hull_meV_per_atom": 47}, "notes_on_the_results": {"notes": ["By their coarse meshes of k-points, the list's energies can be several meV off.", "The polarisation is averaged over about 0.1 eV, and is negative since it favours the minority spin.", "The magnetic order is undecided, since the lowest states are too close to rank with confidence. One of them has a net moment of 2.0 μB per formula unit, and the values are for another. Spins are parallel out to 3.14 Å, and opposed in all of the Ti1–Ti2 pairs at 3.16 Å and in none of the Ti1–Ti1 pairs at 3.72 Å.", "This is the lowest state found from 26 collinear starts. The list's distances and energies, per Ti, are from rougher runs with fewer k-points, on the structure relaxed from parallel spins. With the two compared states relaxed and with the full k-points, this state lies 3.5 meV per Ti below parallel spins. The list leaves out further states, from +11.9 up.", "This order ends lower than in the list, after a relaxation that strains the crystal by up to 1.8% and shifts atoms by up to 0.09 Å."]}}